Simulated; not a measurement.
{"formula": "K2Mn3S4", "space_group": "P2/c", "property": "orbital make-up of the electronic states", "method": {"name": "r²SCAN, with Löwdin's projections of the states", "program": "our DFT code", "known_error": "In our tests on 61 crystals, our DFT code and VASP agreed within 0.05 eV on a centre and 1 point on a share nine times in ten, but another choice of orbitals often changes a share by 10 to 60% of itself, and typically moves a centre by 0.1 eV, or by 0.3 for an early metal's d and 0.7 for a metal's p."}, "notes": ["Our DFT code projects the states on free atoms' orbitals, made orthogonal by Löwdin's method, and our own script averages over energy, so counts and shares are approximate.", "A shell's centre is the mean energy of the middle 80% of its filled states, over all its element's atoms, and its marks are the means around their 10% and 90% points. Its count includes its share of the bonds, so a formally empty shell has one too.", "Energies are from the valence-band top, and states are counted down to −12 eV, or −17 for K 3p and S 3p. A shell may have gaps between its marks, so its centre is a mean and needn't be a level. Weight in a distant band can pull a mark far out, and the centre too.", "The shares of the highest filled and the lowest empty state are means over any states that are degenerate with them. Those within 0.3 eV can differ, since a flatter band nearby can outweigh that state.", "The rest of the states lies in shells that aren't named, such as most elements' outer s, or in no orbital, as between the atoms. Most metals' empty p shells aren't projected on, so their neighbours' counts and shares take in part of that weight.", "The remaining notes are on the crystal's structure and ground state.", "r²SCAN can choose the wrong magnetic order, or give one to a crystal that really has none."], "caution": "The crystal's structure or ground state is in some doubt; see the notes after the results.", "structure": {"cell": {"a": 7.211, "b": 5.718, "c": 11.077, "beta": 112.48}, "sites": [["K", "2a", 0, 0, 0], ["K", "2e", 0, 0.4872, 0.25], ["Mn", "2f", 0.5, 0.7504, 0.25], ["Mn", "4g", 0.4994, 0.2499, 0.0134], ["S", "4g", 0.291, 0.0236, 0.8307], ["S", "4g", 0.2912, 0.4756, 0.5653]], "relaxed_in": "r²SCAN", "starting_structure": "a calculated one from the Materials Project"}, "values": {"filled_shells": {"K 3p": {"electrons_per_atom": 6.0, "centre_eV": -14.02, "lower_mark_eV": -14.2, "upper_mark_eV": -13.9}, "Mn 3d": {"electrons_per_atom": 5.4, "centre_eV": -2.52, "lower_mark_eV": -4.1, "upper_mark_eV": -0.7}, "S 3p": {"electrons_per_atom": 5.1, "centre_eV": -2.83, "lower_mark_eV": -4.4, "upper_mark_eV": -0.7}}, "shares_within_0.3_eV_of_the_valence_band_top_percent": {"S 3p": 53, "Mn 3d": 44, "the rest": 4}, "shares_within_0.3_eV_of_the_conduction_band_bottom_percent": {"Mn 3d": 77, "S 3p": 5, "the rest": 19}, "shares_of_the_highest_filled_state_percent": {"S 3p": 55, "Mn 3d": 41, "the rest": 4}, "shares_of_the_lowest_empty_state_percent": {"Mn 3d": 66, "S 3p": 6, "the rest": 28}}, "ground_state": {"method": "r²SCAN", "program": "our DFT code", "energy_above_hull_meV_per_atom": 0, "magnetic_order": "antiferromagnetic"}, "notes_on_the_results": {"notes": ["The highest energy at which K 3p holds most of the states is −13.86 eV, and the next band begins 0.55 eV above that.", "The remaining notes are on the crystal's structure and ground state.", "Without a U, the gap in r²SCAN of a compound with moments on an open d shell can be several times too narrow."]}, "run_times": {"this_property": ["Our DFT code, r²SCAN single point with density of states (18 atoms, 60 k-points, 480-point k-mesh for the density of states, spin-polarised): 2.9 min on 16 vCPUs (AMD EPYC)."]}}